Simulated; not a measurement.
{"formula": "Ru2MnGa", "space_group": "Fm-3m", "property": "relaxed structure and ground state", "method": {"name": "SCAN", "program": "VASP 6.6.1", "in_general": "The crystal is relaxed with density functional theory in VASP, a plane-wave PAW code, using SCAN, a meta-GGA functional, with spin. DFT starts from a learned potential's guess (PET-MAD or PET-OMat) where that lies near the starting structure, and from the starting structure too where the guess goes far. A few collinear magnetic orders are tried wherever a moment survives, and the relaxation keeps the starting symmetry unless such an order lowers it. All this is at 0 K, for perfectly ordered crystals, without zero-point energy, spin–orbit coupling, a Hubbard U or long-range dispersion forces. VASP gives the energies, forces and stresses, and our own optimiser moves the atoms and the cell, with the stress corrected for the finite cutoff."}, "values": {"volume_Å3_per_atom": 13.02, "density_g_per_cm3": 10.42, "formation_energy_eV_per_atom": -0.339, "band_gap_eV": 0.0, "magnetic_order": "antiferromagnetic", "net_spin_moment_μB_per_formula_unit": 0.0, "largest_atomic_spin_moment_μB": 2.86}, "structure": {"cell": {"a": 5.928}, "sites": [["Ru", "8c", 0.25, 0.25, 0.25], ["Mn", "4a", 0, 0, 0], ["Ga", "4b", 0.5, 0.5, 0.5]], "relaxed_in": "SCAN", "starting_structure": "a calculated one from the Materials Cloud three-dimensional crystals database, as copied in the data set Massive Atomic Diversity", "before_relaxation": {"space_group": "Fm-3m", "cell": {"a": 5.913}, "sites": [["Ru", "8c", 0.25, 0.25, 0.25], ["Mn", "4a", 0, 0, 0], ["Ga", "4b", 0.5, 0.5, 0.5]]}}, "notes_on_the_results": {"notes": ["Relaxed Ru₂MnGa: space group Fm-3m, 4 atoms in the primitive cell, 13.02 Å³ per atom, 10.42 g/cm³", "Neighbours: Ru has 4 Ga at 2.57 Å, 4 Mn at 2.57 Å and 6 Ru at 2.96 Å. Mn has 8 Ru at 2.57 Å and 6 Ga at 2.96 Å. Ga has 8 Ru at 2.57 Å and 6 Mn at 2.96 Å.", "Formation energy: −0.339 eV per atom, from hcp Ru (space group P6_3/mmc), antiferromagnetic δ-Mn (space group Im-3m, not its usual form) and α-Ga (space group Cmce).", "Magnetism: antiferromagnetic, with no net moment. Spins are opposed in half of the Mn–Mn pairs at 4.19 Å and in all at 5.93 Å. The spins form alternating (111) layers, 3.4 Å apart. The moments within atomic spheres, whose radii are about 0.4 of each atom's shortest bond and so grow with it, are Ru ±0.06, Mn ±2.86 μB.", "This is the lowest state found from six collinear starts. On the structure relaxed from parallel spins, rougher runs with fewer k-points give the states these energies in meV per Mn, by the share of Mn–Mn pairs that are opposed: this order (half at 4.19 Å and all at 5.93 Å), −31; 2/3 at 4.19 Å and 1/3 at 5.93 Å, −16.1; 2/3 at 4.19 Å and none at 5.93 Å, −15.1; parallel, 0. With each relaxed and with the full k-points, this state lies 35 meV per Mn below parallel spins. The list leaves out the state without moments, which lies at +1666.", "Band gap (SCAN): none, so it is a metal. The density of states at the Fermi level, averaged over about 0.1 eV, is 0.38 per eV per atom."]}, "run_times": {"this_calculation": ["VASP, SCAN single point, 8 runs (light settings): from 4.0 min (4 atoms, 432 k-points) to 20 min (8 atoms, 256 k-points, spin-polarised) on 4 vCPUs (Intel Xeon), summing to 71 min.", "VASP, SCAN single point, 2 runs (spin-polarised): 12 min (16 atoms, 128 k-points, light settings) and 39 min (8 atoms, 500 k-points) on 16 vCPUs (Intel Xeon).", "The learned potential PET-OMat, finite-difference Hessian to precondition DFT's relaxation, 3 runs: from 10 s to 11 s (both of those: 4 atoms) on 4 vCPUs (AMD EPYC), summing to 31 s.", "VASP, SCAN relaxation, 3 runs (spin-polarised, 3 steps): from 10 min (4 atoms, 7×7×7 k-mesh) to 33 min (8 atoms, 196 k-points) on 16 vCPUs (Intel Xeon), summing to 59 min.", "VASP, SCAN single point with band energies (8 atoms, 500 k-points, bands at 150 k-points, spin-polarised): 23 min on 16 vCPUs (AMD EPYC).", "Together these used 40 vCPU-hours."]}}